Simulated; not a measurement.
{"formula": "NbF5", "space_group": "C2/m", "property": "relaxed structure and ground state", "method": {"name": "BLYP", "program": "dft", "in_general": "The crystal is relaxed with density functional theory in a plane-wave PAW code, using BLYP, a GGA functional, with spin. DFT starts from a learned potential's guess (PET-MAD or PET-OMat) where that lies near the starting structure, and from the starting structure too where the guess goes far. A few collinear magnetic orders are tried wherever a moment survives, and the relaxation keeps the starting symmetry unless such an order lowers it. All this is at 0 K, for perfectly ordered crystals, without zero-point energy, spin–orbit coupling, a Hubbard U or long-range dispersion forces."}, "caution": "Some of these results are doubtful; see the notes after them.", "structure": {"cell": {"a": 14.933, "b": 22.459, "c": 10.587, "beta": 100.19}, "sites": [["Nb", "4g", 0, 0.1329, 0], ["Nb", "4i", 0.164, 0, 0.8748], ["F", "4i", -0.0708, 0, 0.2699], ["F", "4i", 0.2214, 0, 0.0478], ["F", "8j", 0.073, 0.1185, 0.1607], ["F", "8j", 0.0769, 0.1879, 0.9433], ["F", "8j", 0.0791, 0.0636, 0.9417], ["F", "8j", 0.2686, 0.4382, 0.1779]], "relaxed_in": "BLYP", "starting_structure": "a calculated one from the Materials Project", "before_relaxation": {"space_group": "C2/m", "cell": {"a": 9.51, "b": 14.378, "c": 4.941, "beta": 98.57}, "sites": [["Nb", "4g", 0, 0.2051, 0], ["Nb", "4i", 0.2626, 0, 0.7419], ["F", "4i", 0.1276, 0, 0.4227], ["F", "4i", 0.3468, 0, 0.1153], ["F", "8j", 0.1129, 0.1861, 0.3434], ["F", "8j", 0.122, 0.2904, 0.873], ["F", "8j", 0.1235, 0.0963, 0.8799], ["F", "8j", 0.1273, 0.4021, 0.3538]]}}, "values": {"volume_Å3_per_atom": 72.81, "density_g_per_cm3": 0.71, "formation_energy_eV_per_atom": -3.244, "band_gap_eV": 4.94, "least_direct_gap_eV": 4.94, "magnetic_order": "none"}, "notes_on_the_results": {"notes": ["Relaxed NbF₅: space group C2/m, 24 atoms in the primitive cell, 72.81 Å³ per atom, 0.71 g/cm³", "Neighbours: Nb1 and Nb2 have 6 F (4 at 1.86 to 1.88 and 2 at 2.11 Å) [NbF₆ octahedron, uneven bonds, angles 83 to 97°]. F1, F2, F3, F4 and F6 have 1 Nb at 1.86 to 1.88 Å. F5 has 2 Nb at 2.11 Å (175° apart).", "The strongest bonds, judged by their lengths, form separate Nb₄F₂₀ groups, and the shortest contact between those is F–F at 4.96 Å.", "DFT ends in this structure from a learned potential's guess, which lay near the starting structure.", "Formation energy: −3.244 eV per atom, from bcc Nb (space group Im-3m) and F₂ molecules.", "Magnetism: no moments survive from a start with parallel spins.", "Band gap (BLYP): 4.94 eV, direct, at the zone-boundary point k = (0, 1, 0). Here k is in the reciprocal axes of the conventional cell."], "on_the_method": {"caveats": ["Its layers, chains or molecules are all but unbound in this functional, so its volume probably depends on where the relaxation stopped."]}}, "run_times": {"this_calculation": ["BLYP single point (24 atoms, 36 k-points, spin-polarised): 18 s on 4 vCPUs (AMD EPYC).", "BLYP relaxation, unconverged (24 atoms, 36 k-points, 30 steps): 3.6 min on 16 vCPUs (Intel Xeon).", "BLYP relaxation, 2 runs (24 atoms, 2 steps): 8 s (6 k-points) and 13 s (24 k-points) on 16 vCPUs.", "BLYP single point with band energies, 2 runs (24 atoms, 6 k-points): 13 s (bands at 42 k-points) and 24 s (bands at 39 k-points) on 16 vCPUs.", "Together these used 74 vCPU-minutes."]}}